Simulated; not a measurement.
{"formula": "SrCaLa2", "space_group": "R3m", "property": "magnetic ground state among collinear orders", "method": {"name": "r²SCAN", "program": "dft", "known_error": "On metals with no moment on V to Ni or in an f shell in our tests, it told rightly whether a magnet has a net moment or is an antiferromagnet in 4 of 7, gave moments to 7 of 18 that have no magnetic order, and made weak magnets' moments several times too large. Its competing phases and elements may have used any of our builds. Put on one zero, their energies agreed within 0.13 meV per atom in nine of ten, but about one magnetic run in fifty ended in another state."}, "notes": ["The moments are spins alone, and a site's is that within a sphere whose radius is about 0.4 of its atom's shortest bond.", "A label such as La2 counts that element's sites, in the structure's order.", "The polarisation is averaged over about 0.1 eV.", "r²SCAN can give a metal moments that are too large, or that the real one lacks, and can choose the wrong order."], "caution": "Some of these results are doubtful; see the notes after them.", "values": {"magnetic_order": "ferromagnetic", "kind_of_order_is_decided_in_this_method": false, "net_moment_μB_per_formula_unit": 0.24, "magnetisation_T": 0.016, "site_moments_μB": {"La2": 0.06}, "spin_polarisation_at_fermi_level_percent": 37, "list_of_orders": [{"order": "parallel spins", "energy_meV_per_magnetic_atom": 0}, {"order": "no moments", "energy_meV_per_magnetic_atom": 108}]}, "structure": {"cell": {"a": 3.96, "c": 39.199}, "sites": [["Sr", "3a", 0, 0, 0], ["Ca", "3a", 0, 0, 0.2451], ["La", "3a", 0, 0, 0.4954], ["La", "3a", 0, 0, 0.7536]], "relaxed_in": "r²SCAN", "starting_structure": "a calculated one from the Alexandria database"}, "ground_state": {"method": "r²SCAN", "program": "dft", "energy_above_hull_meV_per_atom": 36}, "notes_on_the_results": {"notes": ["By their coarse meshes of k-points, the list's energies can be several meV off.", "The magnetic order is undecided, since no order with opposed spins was tried. The values are for parallel spins.", "This is the lowest state found from two collinear starts. The list's distances and energies, per magnetic atom, are from rougher runs with fewer k-points, on the structure relaxed from parallel spins. With the two compared states relaxed and with the full k-points, the best other state lies 145 meV per magnetic atom higher. Most of the moment lies outside the spheres of the atoms that count as magnetic, so these energies aren't couplings between those atoms' spins. The atoms that count as magnetic here are half of the La."]}}